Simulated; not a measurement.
{"formula": "Ca3AsN", "space_group": "Pnma", "property": "point defect", "of": {"defect": "Li on Ca's site", "site": ["Ca", "8d", 0.2186, 0.0204, 0.7186]}, "method": {"name": "DD-RSH-CAM supercell at one k-point, with the atoms held where r²SCAN left them after a search in PBEsol, and corrected for its size", "program": "VASP 6.6.1, with our DFT code for the band gap and the permittivities, and pydefect 0.10.1 for the correction", "known_error": "Four deep acceptors' levels were 0.4 to 1.2 eV deeper than measured."}, "notes": ["Charges from +1 to −1 were calculated, in a supercell of 60 atoms whose images lie 9.5 Å apart. There, at one mean-value k-point, away from Γ, VASP relaxed twelve defect structures with PBEsol, and then, with r²SCAN, the best at each charge that the defect held. A relaxation stops, often at its first step in the second functional, once it is predicted to gain under 4 meV more in the first or 8 meV in the second, and that gain is counted. One that runs out of steps may have up to 50 meV left. The size correction (after Kumagai and Oba) uses a static permittivity of 23 to 26 by axis. Of two sites it is on the one that is lowest at a charge of −1, by 0.04 eV in PBEsol. Its other charges were started only there, and on another site its levels may differ.", "Only the nearest neighbours are listed, so longer bonds may be left out.", "A shallow level's depth isn't the hybrid's own, since the model takes its mass and permittivity from the study in r²SCAN.", "The remaining notes are on the crystal's structure and ground state.", "The gap in r²SCAN is typically 20 to 30% too narrow, by our tests."], "caution": "Some of these results are doubtful; see the notes after them.", "structure": {"cell": {"a": 6.699, "b": 9.502, "c": 6.701}, "sites": [["Ca", "4c", 0.0062, 0.25, 0.0396], ["Ca", "8d", 0.2186, 0.0204, 0.7186], ["As", "4c", 0.4834, 0.25, -0.0019], ["N", "4a", 0, 0, 0]], "relaxed_in": "r²SCAN", "starting_structure": "a measured one from the Crystallography Open Database"}, "values": {"host_band_gap_eV": 1.92, "stable_charges": [0, -1], "transition_levels": [{"charges": "0/-1", "above_valence_band_eV": 0.0, "below_conduction_band_eV": 1.92, "kind": "shallow acceptor"}]}, "ground_state": {"method": "r²SCAN", "program": "our DFT code", "energy_above_hull_meV_per_atom": 0, "magnetic_order": "none"}, "notes_on_the_results": {"notes": ["VASP then ran DD-RSH-CAM on two of the defect's structures and on the perfect cell, with the atoms held. Those are the states that were stable in r²SCAN or might become so, and the hybrid hasn't tested any other charge. The valence-band top is the perfect cell's highest level, moved by r²SCAN's step from its k-point to the true top, and the gap of 1.9 eV is DD-RSH-CAM's by our DFT code. DD-RSH-CAM's share of exact exchange falls from 100% at short range to 14% at long range, which is the inverse of the crystal's electronic permittivity, and is half way between at 0.4 Å.", "As the Fermi level rises through the gap, the defect's charge goes from 0 to −1. (0/−1) is shallow: no deeper state of its hole was found, and a hydrogen-like model with a calculated band mass of 0.41 free-electron masses binds it by under 0.01 eV. No positive state was found to be stable in the gap.", "Counting from the valence-band top, the study from r²SCAN's energies, in HSE06's gap of 1.7 eV, has (0/−1) shallow, under 0.01 eV from the valence-band top by a hydrogen-like model.", "At a charge of −1, it has 2 N at 2.39 Å and 3 As at 2.98 to 3.57 Å, where Ca had 2 N at 2.40 Å and 3 As at 3.06 to 3.38 Å.", "In DD-RSH-CAM some of the charge is in a band at a charge of 0, so that state is left out.", "These further numbers aren't settled. A state at a charge of 0 isn't counted, since some of the charge is in a band. If it is counted, then by DD-RSH-CAM's own states, at 0 and −1, (0/−1) lies 0.08 eV above the valence-band top. The energy of so spread a hole depends on the cell. At its one k-point, the perfect crystal's highest filled level lies 0.30 eV below the valence-band top, and the hole gains up to 0.23 eV by exchange with itself."]}, "run_times": {"this_property": ["Our DFT code, r²SCAN DFPT permittivity and Born charges with their ground state (20 atoms, 72 k-points, further k-points of its own for the field's response): 90 s on 16 vCPUs (AMD EPYC).", "Our DFT code, RPA@r²SCAN dielectric matrix at one q-point with its ground state (20 atoms, 2 k-points, 1,780 empty bands, 150 eV screening cutoff): 87 s on 16 vCPUs (Intel Xeon).", "Our DFT code, DD-RSH-CAM single point (20 atoms, 32 k-points): 65 s on 32 vCPUs (AMD EPYC).", "Our DFT code, r²SCAN single point (20 atoms, 24 k-points): 12 s on 4 vCPUs (Intel Xeon).", "Our DFT code, HSE06 single point (20 atoms, 32 k-points): 69 s on 32 vCPUs (Intel Xeon).", "Our DFT code, r²SCAN single point with band energies (20 atoms, 54 k-points, bands at 4 k-points): 23 s on 4 vCPUs (Intel Xeon).", "Our DFT code, r²SCAN DFPT Γ-point phonons, permittivity and Born charges with their ground state (20 atoms, 72 k-points, further k-points of its own for the field's response): 3.4 min on 16 vCPUs (AMD EPYC).", "pydefect, finite-size charge corrections, 14 runs: 2 to 3 s each on 4 vCPUs (AMD EPYC), summing to 34 s.", "Its runs, timed or not, include those on the perfect crystal, and the semilocal search for the defect's structures."]}}